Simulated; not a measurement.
{"formula": "Pb3I4Br2", "space_group": "R-3m", "property": "refractive index and optical absorption", "method": {"name": "r²SCAN with spin–orbit coupling, by independent particles, with the shift that would give HSE06's gap without the coupling, and without excitons, local fields or phonons", "program": "dft", "known_error": "In our tests it missed 15 measured gaps of compounds of Tl, Pb or Bi by 0.4 eV on average, mostly too low, and eight refractive indices were 4% too high."}, "notes": ["Each transition is smeared by 0.1 eV, which limits how well an onset is placed.", "Local fields would lower the index and the absorption most for light polarised perpendicular to its layers. In our tests on four layered semiconductors, that index less the one within the layers was 0.2 to 0.6 too high, so a large birefringence may be half the real one, and a small one many times too small or of the wrong sign.", "In our tests on five halides of Tl or Pb, HSE06's gap with the coupling was 0.4 to 1.0 eV narrower than the measured one.", "The remaining notes are on the crystal's structure and ground state.", "Without spin–orbit coupling, the gap in r²SCAN+rVV10 of a halide of Tl or Pb is typically about 10% too narrow.", "With spin–orbit coupling a gap in r²SCAN+rVV10 is usually too narrow, so it needn't be nearer the real one than the gap without."], "structure": {"cell": {"a": 4.515, "c": 60.989}, "sites": [["Pb", "3a", 0, 0, 0], ["Pb", "6c", 0, 0, 0.4414], ["I", "6c", 0, 0, 0.1938], ["I", "6c", 0, 0, 0.3021], ["Br", "6c", 0, 0, 0.0821]], "relaxed_in": "r²SCAN+rVV10", "starting_structure": "a calculated one, made by putting other elements into a structure from the Materials Project or the Crystallography Open Database and relaxing it with the learned potential PET-OMat"}, "values": {"refractive_index_at_long_wavelengths": 2.47, "electronic_permittivity": 6.12, "refractive_index_at_589_nm": 2.78, "refractive_index_at_589_nm_by_polarisation": {"across c": 2.85, "along c": 2.65}, "birefringence_at_long_wavelengths": 0.096, "birefringence_at_589_nm": 0.192, "abbe_number": null, "onset_of_direct_absorption_at_1_per_μm_eV": 2.38, "onset_above_band_gap_eV": 0.25, "onset_of_direct_absorption_at_10_per_μm_eV": 2.86, "direct_absorption_at_589_nm_per_μm": 0, "efficiency_of_an_ideal_solar_cell_0.5_μm_thick_by_direct_absorption_percent": 15.6}, "ground_state": {"method": "r²SCAN+rVV10", "program": "dft", "energy_above_hull_meV_per_atom": 16, "magnetic_order": "none"}, "notes_on_the_results": {"notes": ["Every transition is moved up by 0.35 eV, which without the coupling would make the least direct gap 2.94 eV, as in HSE06. The coupling narrows r²SCAN's least direct gap by 0.80 eV, to 1.78 eV, which the shift makes 2.14 eV. It narrows r²SCAN's band gap by 0.77 eV, and the same change turns the 2.90 eV in HSE06 into 2.13 eV.", "Some polarisation reaches 1 per μm at 2.35 eV, and at 2.60 eV all of them do, a spread of 0.25 eV. By axis, it is first reached at 2.35 eV across c and 2.60 eV along c.", "Up to 9 eV, the mean ε₂, smoothed by 0.1 eV, has peaks of 9.8 at 3.9 eV and 8.7 at 5.3 eV.", "The mean index rises by 0.3618 from 656 to 486 nm, for an Abbe number of 4.9, which doesn't count, since the crystal absorbs at or near those wavelengths.", "Sunlight (AM1.5G) offers 11.8 mA/cm² above the band gap of 2.13 eV, of which a film 500 nm thick on a mirror, with no reflection at its front, absorbs 9.3. With only the radiative loss of a perfect absorber with that gap, a film's efficiency would be 15.6%.", "Without the coupling, by the same functional and shift, absorption would reach 1 per μm at 3.29 eV, which is 0.39 eV above its band gap of 2.90 eV; the spread between polarisations would be 0.24 eV; the index at 589 nm would be 2.54; the Abbe number would be 10.8; a film's efficiency would be 2.8%."]}, "run_times": {"this_property": ["r²SCAN single point, 2 runs (9 atoms): 9 s (25 k-points) and 23 s (128 k-points) on 4 vCPUs (Intel Xeon).", "r²SCAN single point with band energies, 5 runs (9 atoms, 25 k-points): from 12 s (bands at 14 k-points) to 29 s (bands at 36 k-points) on 4 vCPUs (Intel Xeon), summing to 82 s.", "HSE06 single point with band energies (9 atoms, 25 k-points, bands at 2 k-points): 20 s on 16 vCPUs (Intel Xeon).", "r²SCAN+SOC single point with band energies (9 atoms, 25 k-points, with a search for the band edges over many further k-points): 16 s on 16 vCPUs (Intel Xeon).", "r²SCAN+SOC single point with independent-particle optics (9 atoms, 49 k-points, 3,136-point k-mesh for the optics, 246 bands): 12 min on 16 vCPUs (Intel Xeon).", "r²SCAN single point with independent-particle optics (9 atoms, 49 k-points, 3,136-point k-mesh for the optics, 123 bands): 83 s on 16 vCPUs (Intel Xeon).", "r²SCAN single point with independent-particle optics (9 atoms, 49 k-points, 123 bands, k·p interpolation between the k-points): 81 s on 4 vCPUs (Intel Xeon).", "Together these used 4.0 vCPU-hours."]}}